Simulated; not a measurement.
{"formula": "Tl3Pb4", "space_group": "I4/mmm", "property": "optical response and colour of a metal", "method": {"name": "r²SCAN", "program": "dft", "known_error": "In our tests on 21 metals, its reflectance near 633 nm missed the measured one by 4 percentage points in the median, but by 19 to 28 in copper, TiN and AuAl₂, and in an earlier test by 38 in VN."}, "notes": ["The spectrum is that of independent particles, without local fields or spin–orbit coupling. The free electrons' damping isn't calculated, but taken as 0.1 eV. The transitions between bands are smeared by 0.1 eV, and their lifetimes, which would smooth peaks and dips, are left out.", "A reflectance is a flat surface's at normal incidence, and the colour is that of its mirror reflection in daylight. They and ε are means over polarisations. The film is free-standing and has that mean ε, and the sunlight is AM1.5G. The sphere is far smaller than the wavelength, and a value for a range is a mean over photon energy. The dip is the lowest clear local minimum from 390 to 750 nm, and its place is only rough.", "The lowest plasmon is taken as the first energy at which ε₁ rises through zero with an ε₂ under 2, or under 5 if that zero is sharp. The strongest peak of energy loss can lie far higher. Over 8 eV ε₁ often grazes zero, so the plasmon can be many eV wide, and another zero could have counted. Its energy hasn't been tested against measurement."], "values": {"unscreened_plasma_energy_of_free_electrons_eV": 6.77, "least_unscreened_plasma_energy_over_polarisations_eV": 6.04, "polarisation_of_plasmon_and_onset": "across c", "lowest_plasmon_eV": 11.09, "interband_onset_eV": null, "reflectance_percent": {"450 nm": 72, "550 nm": 72, "633 nm": 70, "650 nm": 70}, "permittivity_at_633_nm": {"ε1": -15, "ε2": 28}, "dip_in_reflectance": {"wavelength_nm": 700, "reflectance_percent": 69}, "interband_ε2": {"0.5 eV": 85, "0.75 eV": 54, "1 eV": 42, "1.25 eV": 27, "1.5 eV": 26, "2 eV": 27, "3 eV": 13, "5 eV": 2.0}, "plasmonic_quality_−ε1/ε2_at_633_nm": 0.54, "colour_CIELAB": {"L*": 88, "a*": -1, "b*": -1, "C*": 1}, "sunlight_absorbed_by_an_opaque_piece_percent": 24, "daylight_through_a_10_nm_film_percent": 15, "width_of_hyperbolic_range_eV": 0.0, "absorption_of_a_small_sphere_in_water_um2_per_um3": {"400 to 700 nm": 9.8, "700 to 1350 nm": 3.3}, "mean_interband_ε2_from_800_to_2500_nm": 43}, "structure": {"cell": {"a": 3.618, "c": 33.073}, "sites": [["Tl", "2a", 0, 0, 0], ["Tl", "4e", 0, 0, 0.2864], ["Pb", "4e", 0, 0, 0.1417], ["Pb", "4e", 0, 0, 0.4264]], "relaxed_in": "r²SCAN", "starting_structure": "a calculated one from the Alexandria database"}, "ground_state": {"method": "r²SCAN", "program": "dft", "energy_above_hull_meV_per_atom": 6, "magnetic_order": "none"}, "notes_on_the_results": {"notes": ["The free electrons' plasma energy is 6.77 eV (7.1 across c and 6.0 along c). The plasmon is given for light polarised across c, where the crystal conducts best. With the transitions between bands, the lowest plasmon lies at 11.09 eV, where that polarisation's ε₁ rises through zero and ε₂, with the free electrons' part, is 0.54.", "For light polarised across c, the ε₂ of the transitions between bands is already over 1 at 0.3 eV, the lowest energy that is looked at, so no onset is given. A clear window, in which it stays under 1 just above the plasmon, is looked for only where the plasmon lies under 5 eV.", "The absorption of a small sphere of it in water has no strong, clear peak between 0.5 and 5 eV, but rises to 191 μm² per μm³ by 5 eV. The sphere's plasmon needs ε₁ near −3.5 and a small ε₂."]}, "run_times": {"this_property": ["r²SCAN single point with independent-particle optics (7 atoms, 288 k-points, 110 bands, k·p interpolation between the k-points): 57 s on 4 vCPUs (Intel Xeon)."]}}